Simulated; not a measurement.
{"formula": "SrPdAgIn", "space_group": "R3m", "property": "optical response and colour of a metal", "method": {"name": "r²SCAN", "program": "dft", "known_error": "In our tests on 21 metals, its reflectance near 633 nm missed the measured one by 4 percentage points in the median, but by 19 to 28 in copper, TiN and AuAl₂, and in an earlier test by 38 in VN."}, "notes": ["The spectrum is that of independent particles, without local fields or spin–orbit coupling. The free electrons' damping isn't calculated, but taken as 0.1 eV. The transitions between bands are smeared by 0.1 eV, and their lifetimes, which would smooth peaks and dips, are left out.", "A reflectance is a flat surface's at normal incidence, and the colour is that of its mirror reflection in daylight. They and ε are means over polarisations. The film is free-standing and has that mean ε, and the sunlight is AM1.5G. The sphere is far smaller than the wavelength, and a value for a range is a mean over photon energy.", "r²SCAN puts the filled d bands of Ag too high, so any transitions from them begin too low, in a true metal by some tenths of an eV.", "The lowest plasmon is taken as the first energy at which ε₁ rises through zero with an ε₂ under 2, or under 5 if that zero is sharp. The strongest peak of energy loss can lie far higher. Over 8 eV ε₁ often grazes zero, so the plasmon can be many eV wide, and another zero could have counted. Its energy hasn't been tested against measurement."], "structure": {"cell": {"a": 4.708, "c": 15.745}, "sites": [["Sr", "3a", 0, 0, 0], ["Pd", "3a", 0, 0, 0.1957], ["Ag", "3a", 0, 0, 0.799], ["In", "3a", 0, 0, 0.5144]], "relaxed_in": "r²SCAN", "starting_structure": "a calculated one from the Alexandria database"}, "values": {"unscreened_plasma_energy_of_free_electrons_eV": 5.85, "least_unscreened_plasma_energy_over_polarisations_eV": 3.59, "polarisation_of_plasmon_and_onset": "across c", "lowest_plasmon_eV": 8.65, "interband_onset_eV": null, "reflectance_percent": {"450 nm": 41, "550 nm": 62, "633 nm": 68, "650 nm": 69}, "permittivity_at_633_nm": {"ε1": -7.1, "ε2": 3.6}, "interband_ε2": {"0.5 eV": 56, "0.75 eV": 16, "1 eV": 13, "1.25 eV": 7.6, "1.5 eV": 5.0, "2 eV": 3.1, "3 eV": 5.2, "5 eV": 3.8}, "plasmonic_quality_−ε1/ε2_at_633_nm": 1.9, "colour_CIELAB": {"L*": 82, "a*": 0, "b*": 20, "C*": 20}, "sunlight_absorbed_by_an_opaque_piece_percent": 31, "daylight_through_a_10_nm_film_percent": 63, "width_of_hyperbolic_range_eV": 0.0, "absorption_of_a_small_sphere_in_water_um2_per_um3": {"400 to 700 nm": 40, "700 to 1350 nm": 6.1}, "mean_interband_ε2_from_800_to_2500_nm": 15}, "ground_state": {"method": "r²SCAN", "program": "dft", "energy_above_hull_meV_per_atom": 53, "magnetic_order": "none"}, "notes_on_the_results": {"notes": ["The free electrons' plasma energy is 5.85 eV (6.7 across c and 3.6 along c). The plasmon is given for light polarised across c, where the crystal conducts best. That polarisation's ε₁ first rises through zero at 3.69 eV, but with an ε₂ of 2.9 that is too damped to count as a plasmon. With such a loss a zero counts only if its width is under a fifth of its energy, and this one's width is 0.83 eV. The lowest zero that is sharp, or has little loss, is the plasmon at 8.65 eV.", "Up to 8 eV, the mean ε₂ of the transitions between bands has local peaks of 5.6 at 2.8 eV, 7.0 at 4.3 eV and 3.5 at 7.0 eV. For light polarised across c, the ε₂ of the transitions between bands is already over 1 at 0.3 eV, the lowest energy that is looked at, so no onset is given. A clear window, in which it stays under 1 just above the plasmon, is looked for only where the plasmon lies under 5 eV.", "At 633 nm, by axis, ε is −11 + 2.9i across c and 0.72 + 5.2i along c. Depending on the polarisation, it reflects 87% across c and 29% along c, a contrast of 58 points.", "Between 0.5 and 5 eV, a small sphere of it in water absorbs with its most prominent peak at 3.36 eV, where its cross-section for each volume is 77 μm² per μm³ and ε is −2.3 + 3.3i for the polarisation that absorbs most. By 5 eV that cross-section has risen further, to 96. The sphere's plasmon needs ε₁ near −3.5 and a small ε₂.", "From 1.89 eV to 3.68 eV, ε₁ is negative for one polarisation and positive for another, and that is the widest of several such stretches. But to count as hyperbolic it has to be larger in size than ε₂ in both, and no such range is 0.05 eV wide. Within that stretch it comes nearest at 2.24 eV, where ε is −6.5 + 2.3i across c and 3.2 + 6.5i along c."]}, "run_times": {"this_property": ["r²SCAN single point with independent-particle optics (4 atoms, 675 k-points, 70 bands, k·p interpolation between the k-points): 67 s on 4 vCPUs (AMD EPYC)."]}}